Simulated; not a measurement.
{"formula": "La5CuBi3", "space_group": "P6_3/mcm", "property": "barrier to an atom's migration", "of": {"atom": "La", "mechanism": "interstitial", "path": "the easiest"}, "method": {"name": "r²SCAN+rVV10 in a supercell, on paths from nudged elastic bands in the learned potential PET-OMat", "program": "The DFT code, with UPET 0.3.1 and ASE 3.30 for the paths", "known_error": ""}, "notes": ["The barrier is the least energy, above the lowest form of one isolated interstitial, at which the hops that were found join into an endless path. The energy to make the interstitial, its binding to other defects, and zero-point motion are left out.", "The supercell has 54 atoms and repeats every 11.9 Å, with the crystal's lattice held. The interstitial is neutral, since the crystal is a metal.", "The potential's own figures, the hops' lengths and the size corrections come from structures that the learned potential PET-OMat relaxed and DFT didn't. The potential was trained on PBE.", "Each energy has its own size correction, for the strain between the defect and its periodic copies, which the potential finds in a cell of 324 atoms.", "For such a defect a potential can be much farther from DFT than for a simple ion in a salt. PET-OMat takes no spins as input, and learned mostly from parallel ones.", "An element's sites are numbered in the order in which the structure lists them.", "The search follows a limited number of forms and hops, and can miss a lower path.", "Fixed settings of the search for hops, unless a run says otherwise: BFGS relaxes the defect's forms to 0.015 eV/Å or for 150 steps, whichever comes first. Each hop is first relaxed halfway along, in up to 5 of the roomiest ways past the atoms in between. Only hops that may bear on a barrier, and a few more, get a band, by one of those ways. Another way gets one only if its middle lies below that band's top, so a lower way can be missed. A band starts with 5 to 9 images between its ends, and has springs of 1 eV/Å² and the improved tangent. FIRE moves it to 0.3 eV/Å or for 25 steps, and then, with its top image climbing and looser limits for the others, to 0.04 eV/Å or for 80 steps. A band that passes a resting place is split there. A top image that hasn't settled is then moved on its own, by BFGS. A hop is given up if its ends relax to other places, if over 0.12 eV/Å is left on its top image, or if an atom jumps over 2.2 Å between images. In a larger cell BFGS relaxes each form and saddle to 0.01 eV/Å or for 110 steps, with a saddle kept from moving along its unstable mode, or along its band if none is found. It counts as lost there if its fastest atom's distance to one of its 4 nearest neighbours changes by over 0.3 Å. Any band still running 120 minutes into the search is stopped, and so is any relaxation at 180 minutes.", "Fixed settings of the denser bands in PET-OMat: up to 12 hops that still have no saddle, and may decide the easiest path or the barrier that was asked for, get such bands from two starts, and keep the lower. Those have 7 to 35 images between their ends, whatever number the run has set, and springs of 5 eV/Å². FIRE moves them whole for up to 250 steps, and only then do their top images climb, by BFGS. They are given up 220 minutes into the search, and in this potential the search's other two limits on time are 180 minutes longer than usual.", "Fixed settings of DFT's correction of a hop: it takes up to 10 quasi-Newton steps, which start from the potential's force constants and move no atom over 0.2 Å. They end once the next is predicted to change the energy by under 0.02 eV, or 0.06 after the last that is allowed, and that change is added. A saddle whose first forces reach 0.15 eV/Å (rms) is also tested by a step off it, if any step is left.", "The values leave out spin–orbit coupling."], "caution": "The crystal's structure or ground state is in some doubt; see the notes after the results.", "values": {"barrier_eV": 0.65, "path_crosses_the_crystal": "along c", "hops_calculated_in_DFT": [{"between": "form A and form A", "length_Å": 1.68, "direction": "in the ac plane", "saddle_above_the_lowest_form_eV": 0.65}, {"between": "form B and form B", "length_Å": 0.81, "saddle_above_the_lowest_form_eV": 0.65}, {"between": "form B and form B", "length_Å": 1.6, "saddle_above_the_lowest_form_eV": 0.65}, {"between": "form A and form B", "length_Å": 2.71, "saddle_above_the_lowest_form_eV": 0.66}], "neighbours_of_the_moving_atom": {"at_the_limiting_saddle": "3 Cu at 2.83 to 3.30 Å and 4 La at 2.89 to 3.24 Å", "nearest_other_atom_there": "Bi at 3.43 Å"}, "size_correction_in_the_barrier_eV": -0.07, "by_the_learned_potential_alone": {"barrier_eV": 0.59, "energies_along_the_limiting_hop_without_size_correction_eV": [0.01, 0.03, 0.07, 0.09, 0.12, 0.13, 0.16, 0.21, 0.32, 0.42, 0.46, 0.48, 0.47, 0.43, 0.4, 0.43, 0.5, 0.6, 0.65, 0.6, 0.51, 0.43, 0.4, 0.42, 0.47, 0.48, 0.45, 0.41, 0.32, 0.21, 0.15, 0.12, 0.09, 0.06, 0.04, 0.02, 0.0], "limiting_hop_bows_by_Å": 1.0}}, "structure": {"cell": {"a": 9.789, "c": 6.744}, "sites": [["La", "4d", "1/3", "2/3", 0], ["La", "6g", 0.2552, 0, 0.25], ["Cu", "2b", 0, 0, 0], ["Bi", "6g", 0.6157, 0, 0.25]], "relaxed_in": "r²SCAN+rVV10", "starting_structure": "a calculated one from the Materials Project"}, "ground_state": {"method": "r²SCAN+rVV10", "program": "dft", "energy_above_hull_meV_per_atom": 29, "magnetic_order": "ferromagnetic"}, "notes_on_the_results": {"notes": ["As the potential relaxes it, without DFT, the interstitial can rest in several forms. Form A is at (0.00, 0.03, 0.11), with 2 Cu at 2.84 to 3.14 Å and 3 La at 2.98 to 3.08 Å (2 atoms of Cu have moved up to 2.4 Å). Form B, which is 0.32 eV higher, is at (0.08, 0.08, 0.01), with 3 Cu at 2.84 to 3.19 Å and 3 La at 2.95 to 3.05 Å (1 atom of Cu has moved 2.1 Å). Form C, which is 0.46 eV higher, is at (0.10, 0.41, 0.03), with 3 La at 2.91 to 3.22 Å and 3 Bi at 3.01 to 3.27 Å. Form D, which is 0.44 eV higher, is a pair of La atoms 2.95 Å apart, in place of one on a site of La2.", "The path also needs 1 other kind of hop, with a lower saddle, which this calculation left to the potential. As the potential relaxes it, form A has equivalent places 0.6 Å apart, which the search counts as one. No saddle was sought for the step between them, so if the path needs that step, the barrier may be higher.", "In the potential, and before any correction for the cell's size, the limiting hop has a resting place on the way, 0.25 eV below the saddle.", "The supercell's net moment is 5.5 μB with the interstitial at rest, and 3.4 at the saddle, where the moving La has 0.0. Each was started from one pattern of spins, and other states of the spins or orbitals, which weren't searched, could shift the barrier.", "On the potential's interstitial and saddle, r²SCAN+rVV10 found forces of 0.13 eV/Å (rms). Relaxing them in r²SCAN+rVV10 moved atoms by up to 0.30 Å. That took 2 steps for the interstitial and 1 step for the saddle.", "Of 40 candidate hops, the potential has a finished band for 27. The search dropped 1 of the 40 beforehand, for lying over about 5 eV halfway or for sliding to another resting place. With no correction for the cell's size, it has the limiting hop's top at 0.65 eV. The lowest hops that this calculation left to the potential are one from form A to form A, of 1.92 Å, with its top at 0.25 eV; one from form A to form B, of 0.98 Å, at 0.48 eV; one from form A to form B, of 2.62 Å, at 0.57 eV. Those with no finished band include one from form D to form C, of 1.03 Å, whose roughly relaxed middle lies at 0.60 eV.", "No barrier is given for all three directions, since DFT didn't settle the saddle in 10 steps from the learned potential's structure.", "In the supercell the potential has 0.69 eV for the saddle that limits its own easiest path, and on the same structures, with no atom moved, a second potential, MACE-MPA-0, has 0.63 eV.", "The remaining notes are on the crystal's structure and ground state.", "DFT often gives a metal weak moments that the real one lacks, so this one's may not be real."]}, "run_times": {"this_property": ["The learned potential PET-OMat, relaxations and nudged elastic bands for an interstitial's hops, then single points of the smaller cell in MACE-MPA-0 (55 atoms, at least 27 paths, minima and saddles relaxed again with 325 atoms): 2.3 h on 16 vCPUs (AMD EPYC).", "The learned potential PET-OMat, finite-difference Hessian to precondition DFT's steps, 5 runs (55 atoms): 22 to 35 s each on 4 vCPUs, summing to 2.1 min.", "r²SCAN+rVV10 single point, 11 runs (55 atoms, 32 k-points, spin-polarised): 8.7 to 41 min each on 16 vCPUs (AMD EPYC), summing to 3.5 h.", "Together these used 93 vCPU-hours."]}}